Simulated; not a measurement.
{"formula": "K2AgZnCl5", "space_group": "Cmc2_1", "property": "band gap", "method": {"name": "HSE06, without phonons or spin–orbit coupling, but for the values that name the coupling", "program": "dft", "known_error": "In our tests on 80 compounds of Cu or Ag, HSE06 missed the measured gap by 0.35 eV on average, and was usually too narrow."}, "notes": ["Coordinates of k are in the reciprocal axes of the conventional cell."], "values": {"band_gap_eV": 3.99, "gap_type": "direct", "valence_top_at": "Γ", "conduction_bottom_at": "Γ", "least_direct_gap_eV": 3.99, "band_gap_with_spin_orbit_eV": 3.97}, "structure": {"cell": {"a": 3.961, "b": 18.058, "c": 12.556}, "sites": [["K", "4a", 0, 0.1317, 0], ["K", "4a", 0, 0.1249, 0.368], ["Ag", "4a", 0, 0.2273, 0.7131], ["Zn", "4a", 0, 0.4365, 0.1196], ["Cl", "4a", 0, 0.044, 0.713], ["Cl", "4a", 0, 0.2965, 0.3473], ["Cl", "4a", 0, 0.3164, 0.0612], ["Cl", "4a", 0, 0.3684, 0.6853], ["Cl", "4a", 0, 0.4974, 0.9631]], "relaxed_in": "r²SCAN+rVV10", "starting_structure": "a calculated one from the Alexandria database"}, "ground_state": {"method": "r²SCAN+rVV10", "program": "dft", "energy_above_hull_meV_per_atom": 30, "band_gap_eV": 2.93, "magnetic_order": "none"}, "notes_on_the_results": {"notes": ["The valence bands are as high at the zone-boundary point k = (0, 1, 0), to within 0.01 eV.", "The gap with spin–orbit coupling is HSE06's, less the 0.02 eV that the coupling takes from the gap in r²SCAN on this structure."]}, "run_times": {"this_property": ["HSE06 single point with band energies (18 atoms, 24 k-points, bands at 3 k-points): 76 s on 16 vCPUs (Intel Xeon).", "r²SCAN single point, 2 runs (18 atoms): 28 s (24 k-points) and 52 s (80 k-points) on 4 vCPUs (Intel Xeon).", "r²SCAN single point with band energies (18 atoms, 24 k-points, bands at 48 k-points): 15 s on 16 vCPUs (Intel Xeon).", "r²SCAN single point with band energies (18 atoms, 24 k-points, bands at 8 k-points): 45 s on 4 vCPUs (Intel Xeon).", "r²SCAN+SOC single point with band energies (18 atoms, 24 k-points, with a search for the band edges over many further k-points): 4.1 min on 16 vCPUs (Intel Xeon).", "Together these used 98 vCPU-minutes.", "Of these, the runs added for a study of the band edges with spin–orbit coupling (methods run: r²SCAN, r²SCAN+SOC) used 78 vCPU-minutes.", "A calculation may also rest on runs that weren't added for it."]}}